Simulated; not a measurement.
{"series": "β-Hydride elimination from X in InMe2X, in the gas", "what_changes": "the ligand X", "about": "These values are gathered from the members' own records, and the series may have further members that aren't given here. A pair of members is compared in the methods that have both. The methods disagree on it if two put it in opposite orders, each by more than any stated margin, and it's otherwise too close to tell if one is within that margin. Signs are counted likewise. A percentage is null where the mean size is within the margin. Agreement between methods doesn't show that they're right.", "quantities": [{"quantity": "the reaction's enthalpy at 298 K, in kJ/mol", "methods_and_checks": ["Single points, in Gaussian bases, on PBE0-D3(BJ) structures, with shared vibrational and spin–orbit terms. CCSD(T) is in a triple-zeta basis, with MP2's correction to quadruple zeta. A member may never have been made. The check that follows covers only the members that are marked as within it. On 16 measured enthalpies of reductive elimination (of H2, CH4, SiH4 or a halogen, mostly from groups 13 and 14), ωB97M-V is off by a mean of 11 kJ/mol (3.7%), and passes the marks that were set beforehand."], "members": [{"member": "InMe2Et (X = Et)", "ωB97M-V": 97.1, "PBE0-D3(BJ)": 110.9, "r²SCAN-D4": 102.7, "ωB97M(2)": 100.3, "CCSD(T)": 97.8}, {"member": "InMe2(nPr) (X = nPr, propyl)", "ωB97M-V": 89.5, "PBE0-D3(BJ)": 100.2, "r²SCAN-D4": 92.0, "ωB97M(2)": 93.1, "CCSD(T)": 92.1}, {"member": "InMe2(iPr) (X = iPr, isopropyl)", "ωB97M-V": 77.9, "PBE0-D3(BJ)": 89.4, "r²SCAN-D4": 81.4, "ωB97M(2)": 81.9, "CCSD(T)": 81.5}, {"member": "InMe2(nBu) (X = nBu, butyl)", "ωB97M-V": 92.2, "PBE0-D3(BJ)": 102.8, "r²SCAN-D4": 94.6, "ωB97M(2)": 96.0, "CCSD(T)": 95.1}, {"member": "InMe2(iBu) (X = iBu, isobutyl)", "ωB97M-V": 83.7, "PBE0-D3(BJ)": 91.7, "r²SCAN-D4": 83.4, "ωB97M(2)": 87.4, "CCSD(T)": 87.6}, {"member": "InMe2(tBu) (X = tBu, tert-butyl)", "ωB97M-V": 67.5, "PBE0-D3(BJ)": 76.7, "r²SCAN-D4": 69.5, "ωB97M(2)": 72.4, "CCSD(T)": 73.2}, {"member": "InMe2(vinyl) (X = vinyl, vinyl)", "ωB97M-V": 157.4, "PBE0-D3(BJ)": 176.1, "r²SCAN-D4": 166.9, "ωB97M(2)": 155.7, "CCSD(T)": 155.7}, {"member": "InMe2(NHMe) (X = NHMe, methylamido)", "ωB97M-V": 121.7, "PBE0-D3(BJ)": 134.2, "r²SCAN-D4": 131.1, "ωB97M(2)": 126.8, "CCSD(T)": 123.8}, {"member": "InMe2(NHEt) (X = NHEt, ethylamido)", "ωB97M-V": 103.5, "PBE0-D3(BJ)": 113.4, "r²SCAN-D4": 109.5, "ωB97M(2)": 109.7, "CCSD(T)": 109.2}, {"member": "InMe2(NHiPr) (X = NHiPr, isopropylamido)", "ωB97M-V": 94.2, "PBE0-D3(BJ)": 101.5, "r²SCAN-D4": 97.6, "ωB97M(2)": 101.4, "CCSD(T)": 101.9}, {"member": "InMe2(NMe2) (X = NMe2, dimethylamido)", "ωB97M-V": 109.7, "PBE0-D3(BJ)": 120.6, "r²SCAN-D4": 117.6, "ωB97M(2)": 115.7, "CCSD(T)": 113.8}, {"member": "InMe2(NEtMe) (X = NEtMe, ethylmethylamido)", "ωB97M-V": 89.0, "PBE0-D3(BJ)": 97.2, "r²SCAN-D4": 93.2, "ωB97M(2)": 95.6, "CCSD(T)": 96.2}, {"member": "InMe2(NEt2) (X = NEt2, diethylamido)", "ωB97M-V": 87.6, "PBE0-D3(BJ)": 95.5, "r²SCAN-D4": 91.0, "ωB97M(2)": 94.0, "CCSD(T)": 95.3}, {"member": "InMe2(NiPr2) (X = NiPr2, diisopropylamido)", "ωB97M-V": 84.4, "PBE0-D3(BJ)": 88.8, "r²SCAN-D4": 83.7, "ωB97M(2)": 90.6, "CCSD(T)": 92.8}, {"member": "InMe2(OMe) (X = OMe, methoxo)", "ωB97M-V": 125.1, "PBE0-D3(BJ)": 134.8, "r²SCAN-D4": 138.2, "ωB97M(2)": 128.5, "CCSD(T)": 127.6}, {"member": "InMe2(OiPr) (X = OiPr, isopropoxo)", "ωB97M-V": 89.5, "PBE0-D3(BJ)": 93.9, "r²SCAN-D4": 95.7, "ωB97M(2)": 96.1, "CCSD(T)": 99.3}, {"member": "InMe2(O2CH) (X = O2CH, formato)", "ωB97M-V": 113.6, "PBE0-D3(BJ)": 112.3, "r²SCAN-D4": 115.4, "ωB97M(2)": 112.9, "CCSD(T)": 115.7}], "agreement": {"margin": 4.0, "all methods": {"on_each_member's_sign": {"agree": 17, "disagree": 0}, "on_each_pair's_order": {"agree": 104, "disagree": 3, "too_close_to_tell": 29}}, "PBE0-D3(BJ) against ωB97M-V": {"on_each_member's_sign": {"agree": 17, "disagree": 0}, "on_each_pair's_order": {"agree": 113, "disagree": 0, "too_close_to_tell": 23}, "mean_difference": 9.2, "mean_absolute_difference_as_percent_of_the_mean_size": 9.4, "mean_absolute_difference_in_changes_between_members_as_percent_of_their_mean_size": 20.4}, "r²SCAN-D4 against ωB97M-V": {"on_each_member's_sign": {"agree": 17, "disagree": 0}, "on_each_pair's_order": {"agree": 116, "disagree": 0, "too_close_to_tell": 20}, "mean_difference": 4.7, "mean_absolute_difference_as_percent_of_the_mean_size": 4.9, "mean_absolute_difference_in_changes_between_members_as_percent_of_their_mean_size": 18.1}, "ωB97M(2) against ωB97M-V": {"on_each_member's_sign": {"agree": 17, "disagree": 0}, "on_each_pair's_order": {"agree": 117, "disagree": 0, "too_close_to_tell": 19}, "mean_difference": 4.38, "mean_absolute_difference_as_percent_of_the_mean_size": 4.7, "mean_absolute_difference_in_changes_between_members_as_percent_of_their_mean_size": 11.5}, "CCSD(T) against ωB97M-V": {"on_each_member's_sign": {"agree": 17, "disagree": 0}, "on_each_pair's_order": {"agree": 111, "disagree": 0, "too_close_to_tell": 25}, "mean_difference": 4.41, "mean_absolute_difference_as_percent_of_the_mean_size": 4.7, "mean_absolute_difference_in_changes_between_members_as_percent_of_their_mean_size": 15.3}}}, {"quantity": "the saddle point's enthalpy over the separate reactants at 298 K, in kJ/mol", "methods_and_checks": ["Single points, in Gaussian bases, on PBE0-D3(BJ) structures, with shared vibrational and spin–orbit terms. CCSD(T) is in a triple-zeta basis, with MP2's correction to quadruple zeta. A member may never have been made. The check that follows covers only the members that are marked as within it. A check on 9 measured activation energies (of β-hydride elimination from alkyls of B, Al and Ga, and of the decay of SiH4, Si2H6 and GeH4) missed its marks, as only 5 gave a saddle in PBE0. With ωB97M-V added for such saddles, 9 of the same cases give one, and ωB97M-V is off by a mean of 10 kJ/mol (6.3%), and most on Si2H6, whose saddle lies under its products. Its changes between like molecules are 83% off, and too few are clear for a verdict."], "members": [{"member": "InMe2Et (X = Et)", "ωB97M-V": 151.3, "PBE0-D3(BJ)": 146.9, "r²SCAN-D4": 132.9, "ωB97M(2)": 151.8, "CCSD(T)": 150.7}, {"member": "InMe2(nPr) (X = nPr, propyl)", "ωB97M-V": 142.2, "PBE0-D3(BJ)": 137.4, "r²SCAN-D4": 123.7, "ωB97M(2)": 142.1, "CCSD(T)": 141.9}, {"member": "InMe2(iPr) (X = iPr, isopropyl)", "ωB97M-V": 150.0, "PBE0-D3(BJ)": 144.3, "r²SCAN-D4": 131.2, "ωB97M(2)": 150.6, "CCSD(T)": 149.7}, {"member": "InMe2(nBu) (X = nBu, butyl)", "ωB97M-V": 141.7, "PBE0-D3(BJ)": 137.0, "r²SCAN-D4": 123.8, "ωB97M(2)": 141.7, "CCSD(T)": 141.7}, {"member": "InMe2(iBu) (X = iBu, isobutyl)", "ωB97M-V": 133.5, "PBE0-D3(BJ)": 128.5, "r²SCAN-D4": 114.6, "ωB97M(2)": 132.6, "CCSD(T)": 133.1}, {"member": "InMe2(tBu) (X = tBu, tert-butyl)", "ωB97M-V": 154.6, "PBE0-D3(BJ)": 147.6, "r²SCAN-D4": 135.7, "ωB97M(2)": 155.6, "CCSD(T)": 154.5}, {"member": "InMe2(vinyl) (X = vinyl, vinyl)", "ωB97M-V": 213.9, "PBE0-D3(BJ)": 215.6, "r²SCAN-D4": 200.1, "ωB97M(2)": 214.0, "CCSD(T)": 214.3}, {"member": "InMe2(NHMe) (X = NHMe, methylamido)", "ωB97M-V": 141.2, "PBE0-D3(BJ)": 138.0, "r²SCAN-D4": 124.8, "ωB97M(2)": 143.6, "CCSD(T)": 141.8}, {"member": "InMe2(NHEt) (X = NHEt, ethylamido)", "ωB97M-V": 128.3, "PBE0-D3(BJ)": 124.0, "r²SCAN-D4": 110.7, "ωB97M(2)": 130.7, "CCSD(T)": 130.0}, {"member": "InMe2(NHiPr) (X = NHiPr, isopropylamido)", "ωB97M-V": 118.8, "PBE0-D3(BJ)": 115.1, "r²SCAN-D4": 101.8, "ωB97M(2)": 121.2, "CCSD(T)": 121.0}, {"member": "InMe2(NMe2) (X = NMe2, dimethylamido)", "ωB97M-V": 142.3, "PBE0-D3(BJ)": 139.7, "r²SCAN-D4": 126.7, "ωB97M(2)": 144.9, "CCSD(T)": 142.8}, {"member": "InMe2(NEtMe) (X = NEtMe, ethylmethylamido)", "ωB97M-V": 130.8, "PBE0-D3(BJ)": 127.1, "r²SCAN-D4": 113.6, "ωB97M(2)": 133.4, "CCSD(T)": 132.5}, {"member": "InMe2(NEt2) (X = NEt2, diethylamido)", "ωB97M-V": 121.9, "PBE0-D3(BJ)": 119.9, "r²SCAN-D4": 106.3, "ωB97M(2)": 124.6, "CCSD(T)": 124.1}, {"member": "InMe2(NiPr2) (X = NiPr2, diisopropylamido)", "ωB97M-V": 120.1, "PBE0-D3(BJ)": 115.7, "r²SCAN-D4": 102.4, "ωB97M(2)": 121.1, "CCSD(T)": 121.1}, {"member": "InMe2(OMe) (X = OMe, methoxo)", "note": "In enthalpy the saddle lies below the separate products, so parting those takes more than this barrier.", "ωB97M-V": 122.7, "PBE0-D3(BJ)": 122.3, "r²SCAN-D4": 114.2, "ωB97M(2)": 126.3, "CCSD(T)": 126.7}, {"member": "InMe2(OiPr) (X = OiPr, isopropoxo)", "ωB97M-V": 97.6, "PBE0-D3(BJ)": 94.2, "r²SCAN-D4": 84.4, "ωB97M(2)": 101.7, "CCSD(T)": 103.5}, {"member": "InMe2(O2CH) (X = O2CH, formato)", "ωB97M-V": 151.1, "PBE0-D3(BJ)": 139.2, "r²SCAN-D4": 132.7, "ωB97M(2)": 153.2, "CCSD(T)": 155.7}], "agreement": {"margin": 4.0, "all methods": {"on_each_member's_sign": {"agree": 17, "disagree": 0}, "on_each_pair's_order": {"agree": 108, "disagree": 2, "too_close_to_tell": 26}}, "PBE0-D3(BJ) against ωB97M-V": {"on_each_member's_sign": {"agree": 17, "disagree": 0}, "on_each_pair's_order": {"agree": 111, "disagree": 0, "too_close_to_tell": 25}, "mean_difference": -4.09, "mean_absolute_difference_as_percent_of_the_mean_size": 3.1, "mean_absolute_difference_in_changes_between_members_as_percent_of_their_mean_size": 11.9}, "r²SCAN-D4 against ωB97M-V": {"on_each_member's_sign": {"agree": 17, "disagree": 0}, "on_each_pair's_order": {"agree": 113, "disagree": 0, "too_close_to_tell": 23}, "mean_difference": -16.6, "mean_absolute_difference_as_percent_of_the_mean_size": 12.0, "mean_absolute_difference_in_changes_between_members_as_percent_of_their_mean_size": 11.0}, "ωB97M(2) against ωB97M-V": {"on_each_member's_sign": {"agree": 17, "disagree": 0}, "on_each_pair's_order": {"agree": 116, "disagree": 0, "too_close_to_tell": 20}, "mean_difference": 1.59, "mean_absolute_difference_as_percent_of_the_mean_size": 1.2, "mean_absolute_difference_in_changes_between_members_as_percent_of_their_mean_size": 6.6}, "CCSD(T) against ωB97M-V": {"on_each_member's_sign": {"agree": 17, "disagree": 0}, "on_each_pair's_order": {"agree": 115, "disagree": 0, "too_close_to_tell": 21}, "mean_difference": 1.36, "mean_absolute_difference_as_percent_of_the_mean_size": 1.1, "mean_absolute_difference_in_changes_between_members_as_percent_of_their_mean_size": 8.4}}}]}